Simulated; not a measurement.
{"formula": "CsC4O2N2H3S", "space_group": "C2/m", "property": "spin–orbit splittings at the band edges", "method": {"name": "r²SCAN with spin–orbit coupling", "program": "dft", "known_error": "In our tests on 11 semiconductors with no atom heavier than tellurium, r²SCAN's split-off energies were typically 5% under the measured ones (in Carrier and Wei, arXiv:cond-mat/0403409), while its gaps are usually too narrow, and its spin splittings have had only one test against measurement (Sakano et al., arXiv:1205.3005)."}, "notes": ["The bands, and so the gap, were made self-consistent with spin–orbit coupling, with no atom moved.", "The crystal has an inversion, which with time reversal keeps every level twofold, so no band's spins are split.", "Coordinates of k are in the reciprocal axes of the conventional cell.", "The remaining notes are on the crystal's structure and ground state.", "The gap in r²SCAN is typically 20 to 30% too narrow, by our tests."], "values": {"r²SCAN_gap_without_the_coupling_eV": 3.4, "r²SCAN_gap_with_the_coupling_eV": 3.4, "valence_top_at": "zone-boundary point k = (0, 1, 0)", "conduction_bottom_at": "near k = (0, 0.33, 0)", "valence_spin_splitting_meV": 0, "valence_spin_splitting_coefficient_α_eV_Å": 0, "conduction_spin_splitting_meV": 0, "conduction_spin_splitting_coefficient_α_eV_Å": 0}, "structure": {"cell": {"a": 8.12, "b": 11.847, "c": 7.777, "beta": 101.13}, "sites": [["Cs", "4g", 0, 0.2455, 0], ["C", "4i", 0.1838, 0, 0.7113], ["C", "4i", 0.2672, 0, 0.3798], ["C", "8j", 0.2091, 0.1027, 0.6321], ["O", "8j", 0.1992, 0.1991, 0.6975], ["N", "8j", 0.25, 0.0968, 0.4656], ["H", "4i", 0.1527, 0, 0.8401], ["H", "8j", 0.2311, 0.3277, 0.5946], ["S", "4i", 0.3063, 0, 0.1738]], "relaxed_in": "r²SCAN", "starting_structure": "a measured one from the Crystallography Open Database"}, "ground_state": {"method": "r²SCAN", "program": "dft", "energy_above_hull_meV_per_atom": 74, "magnetic_order": "none"}, "notes_on_the_results": {"notes": ["Without the coupling, neither edge is a threefold level that lies clear of the other bands, so no split-off energy is given."]}, "run_times": {"this_property": ["r²SCAN+SOC single point with band energies (26 atoms, 24 k-points, with a search for the band edges over many further k-points): 18 s on 16 vCPUs (AMD EPYC)."]}}